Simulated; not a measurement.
{"formula": "In2SnTe4", "space_group": "P-42m", "property": "relaxed structure and formation energy", "method": {"name": "r²SCAN+rVV10", "program": "dft"}, "notes": ["A learned potential took the relaxation's first steps, and DFT finished it. No distortion of lower symmetry was looked for, except any that an order of spins or orbitals brings, so the crystal may be unstable against one.", "The values with spin–orbit coupling rest on a further run, with no atom moved. All the others leave it out. The states at the Fermi level that it has with the coupling are averaged over about 0.1 eV.", "The hull is built from a list of measured and predicted phases of these elements, in the same method. Most of those were relaxed by a learned potential and then loosely by DFT, which in a few left the potential's cell as it was.", "The formation energy is relative to fcc In, grey Sn and trigonal Te.", "Our list of phases has no other structure of this formula, so none was compared.", "With spin–orbit coupling a gap in r²SCAN+rVV10 is usually too narrow, so it needn't be nearer the real one than the gap without."], "caution": "Some of these results are doubtful; see the notes after them.", "values": {"formation_energy_eV_per_atom": -0.251, "energy_above_hull_meV_per_atom": 130, "cohesive_energy_eV_per_atom": 2.93, "band_gap_eV": 0.12, "gap_is_direct": false, "least_direct_gap_eV": 0.94, "density_g_per_cm3": 5.17, "volume_Å3_per_atom": 39.43, "magnetic_order": "none", "formation_energy_with_spin_orbit_eV_per_atom": -0.246, "band_gap_with_spin_orbit_eV": 0.0, "states_at_fermi_level_with_spin_orbit_per_eV_per_atom": 0.04, "dimensions_of_bonding": 3, "is_polar": false, "nearest_neighbours_Å": {"In–Te": 2.82, "Sn–Te": 3.07}, "neighbours": {"In": "4 Te at 2.82 Å [InTe₄ tetrahedron, angles 103 to 122°]", "Sn": "4 Te at 3.07 Å [SnTe₄ tetrahedron]", "Te": "2 In at 2.82 Å and 1 Sn at 3.07 Å"}, "lowest_mixture_of_other_formulas": [{"formula": "In2Te3", "space_group": "Cc", "share_of_atoms": 0.714, "formation_energy_eV_per_atom": -0.42, "structure_is_from": "our own calculations"}, {"formula": "SnTe", "space_group": "Fm-3m", "share_of_atoms": 0.286, "formation_energy_eV_per_atom": -0.283, "structure_is_from": "the Materials Project"}], "energy_above_that_mixture_meV_per_atom": 130}, "structure": {"cell": {"a": 6.253, "c": 7.058}, "sites": [["In", "2e", 0.5, 0, 0], ["Sn", "1b", 0.5, 0.5, 0.5], ["Te", "4n", 0.2194, 0.2194, 0.2449]], "relaxed_in": "r²SCAN+rVV10", "before_relaxation": {"source": "a calculated one from the Alexandria database", "space_group": "P-42m", "cell": {"a": 6.349, "c": 7.204}, "sites": [["In", "2e", 0.5, 0, 0], ["Sn", "1b", 0.5, 0.5, 0.5], ["Te", "4n", 0.2217, 0.2217, 0.2428]]}}, "notes_on_the_results": {"notes": ["With a gap as narrow as this crystal's, r²SCAN+rVV10 can put the wrong valley lowest, as it does in Ge.", "In a separate calculation of its elastic constants at 0 K, a strain lowered the structure's energy, so it came out mechanically unstable. These values are for it undistorted.", "Through its 4 Te, In shares corners with 4 In (In–Te–In 103°) and 4 Sn. Through its 4 Te, Sn shares corners with 8 In.", "No moments survive from a start with parallel spins.", "The band gap is indirect, from a point near k = (0.5, 0, 0.27) to A. The least direct gap lies at X. Here k is in the reciprocal axes of the conventional cell.", "With spin–orbit coupling it has no gap, as the valence and conduction bands overlap by at least 0.07 eV.", "In r²SCAN+rVV10, a gap as narrow as this crystal's is often half the real one, or less."], "on_the_method": {"known_error": "On compounds with a large volume per atom in our tests, it missed measured formation enthalpies by 0.06 eV per atom and volumes by 1.7% on average. Its competing phases and elements may have used any of our builds. Put on one zero, their energies agreed within 0.13 meV per atom in nine of ten, but about one magnetic run in fifty ended in another state."}}, "run_times": {"relaxation_and_ground_state": ["The learned potential PET-MAD, first guess at the structure, which DFT may not use (7 atoms): 13 s on 4 vCPUs (AMD EPYC).", "r²SCAN+rVV10 single point, 4 runs (7 atoms): from 7 s (48 k-points, light settings) to 13 s (36 k-points, spin-polarised) on 4 vCPUs (AMD EPYC), summing to 36 s.", "r²SCAN+rVV10 relaxation (7 atoms, 64 k-points, 7 steps): 20 s on 4 vCPUs (AMD EPYC).", "r²SCAN+rVV10 relaxation (7 atoms, 150 k-points, 2 steps): 8 s on 16 vCPUs (AMD EPYC).", "r²SCAN+rVV10 single point with band energies (7 atoms, 5×5×5 k-mesh, bands at 69 k-points): 9 s on 16 vCPUs (AMD EPYC).", "r²SCAN+rVV10 single point with band energies, 2 runs (7 atoms, 5×5×5 k-mesh): 18 s (bands at 32 k-points) and 24 s (bands at 61 k-points) on 4 vCPUs (AMD EPYC).", "r²SCAN+rVV10+SOC single point with band energies (7 atoms, 48 k-points, bands at 11 k-points): 12 s on 16 vCPUs (AMD EPYC).", "r²SCAN+rVV10+SOC single point with density of states (7 atoms, 64 k-points, 512-point k-mesh for the density of states): 18 s on 16 vCPUs (AMD EPYC).", "Together these used 20 vCPU-minutes."]}}